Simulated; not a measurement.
{"formula": "Pd2CuZn8", "space_group": "P-1", "property": "orbital make-up of the electronic states", "method": {"name": "r²SCAN, with Löwdin's projections of the states", "program": "our DFT code", "known_error": "In our tests on 61 crystals, our DFT code and VASP agreed within 0.05 eV on a centre and 1 point on a share nine times in ten, but another choice of orbitals often changes a share by 10 to 60% of itself, and typically moves a centre by 0.1 eV, or by 0.3 for an early metal's d and 0.7 for a metal's p."}, "notes": ["Our DFT code projects the states on free atoms' orbitals, made orthogonal by Löwdin's method, and our own script averages over energy, so counts and shares are approximate.", "A shell's centre is the mean energy of the middle 80% of its filled states, over all its element's atoms, and its marks are the means around their 10% and 90% points. Its count includes its share of the bonds, so a formally empty shell has one too.", "In our tests against measurement (in arXiv:1505.05245 and arXiv:2007.11150), r²SCAN put the d states of Zn and Cd 1.6 to 3.2 eV too high.", "Energies are from the Fermi level, and states are counted down to −12 eV, or −17 for Zn 3d. A shell may have gaps between its marks, so its centre is a mean and needn't be a level. Weight in a distant band can pull a mark far out, and the centre too.", "Densities of states are of both spins, and are converged to about 5%, except beside narrow peaks and in dips. Those at the Fermi level are averaged over about 0.1 eV, so beside a steep edge they take in its tail."], "caution": "Some of these results are doubtful; see the notes after them.", "structure": {"cell": {"a": 4.633, "b": 4.674, "c": 7.068, "alpha": 96.79, "beta": 90.15, "gamma": 98.62}, "sites": [["Pd", "2i", 0.3698, 0.1822, 0.7228], ["Cu", "1a", 0, 0, 0], ["Zn", "2i", 0.0852, 0.5437, 0.1775], ["Zn", "2i", 0.1748, 0.0871, 0.3576], ["Zn", "2i", 0.2736, 0.6381, 0.5464], ["Zn", "2i", 0.4583, 0.7324, 0.9119]], "relaxed_in": "r²SCAN", "starting_structure": "a calculated one from the Alexandria database"}, "values": {"filled_shells": {"Pd 4d": {"electrons_per_atom": 9.6, "centre_eV": -3.54, "lower_mark_eV": -5.7, "upper_mark_eV": -2.2}, "Cu 3d": {"electrons_per_atom": 9.8, "centre_eV": -3.26, "lower_mark_eV": -4.3, "upper_mark_eV": -2.4}, "Zn 3d": {"electrons_per_atom": 10.0, "centre_eV": -7.81, "lower_mark_eV": -8.4, "upper_mark_eV": -7.2}}, "states_at_the_fermi_level_per_eV_per_atom": 0.26, "mean_states_per_eV_per_atom_in_ranges_from_the_fermi_level": {"−1.5 to 0 eV": 0.29, "−0.3 to 0 eV": 0.27, "0 to 0.3 eV": 0.24, "0 to 1.5 eV": 0.22}, "shares_at_the_fermi_level_percent": {"Pd 4d": 9, "Cu 3d": 3, "Zn 3d": 2, "the rest": 86}, "states_at_the_fermi_level_per_eV_per_atom_of_its_element": {"Pd 4d": 0.13, "Cu 3d": 0.08, "Zn 3d": 0.006}}, "ground_state": {"method": "r²SCAN", "program": "our DFT code", "energy_above_hull_meV_per_atom": 39, "magnetic_order": "none"}, "notes_on_the_results": {"notes": ["Within 1.5 eV of the Fermi level the density of states, per eV and atom and averaged over about 0.1 eV, is highest (0.37) at the lower end of that range. Within 1.5 eV of the Fermi level it is lowest (0.20) at +1.05 eV.", "The rest of the states lies in shells that aren't named, such as most elements' outer s, or in no orbital, as between the atoms. At the Fermi level it is so large that the named shells are a poor description. Most metals' empty p shells aren't projected on, so their neighbours' counts and shares take in part of that weight."]}, "run_times": {"this_property": ["Our DFT code, r²SCAN single point with density of states (11 atoms, 320 k-points, 1,960-point k-mesh for the density of states): 60 s on 16 vCPUs (AMD EPYC)."]}}